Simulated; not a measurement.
{"formula": "KV5Se8", "space_group": "Cm", "property": "band gap", "method": {"name": "HSE06, without phonons or spin–orbit coupling", "program": "dft", "known_error": "In our tests on 44 magnetic insulators of 3d metals, HSE06 missed the measured gap, mostly an edge of absorption, by 0.7 eV on average, and was usually too wide."}, "notes": ["The least direct gap is taken within one spin.", "HSE06's band edges were sought on its k-mesh, at points where the ground state's bands lie at or near their edges, and where its own levels pointed to a narrower gap. So a place that symmetry doesn't fix is usually taken from those bands, and is only rough.", "HSE06 can open a false gap in a magnetic chalcogenide, pnictide or intermetallic compound of V, Cr, Fe, Co or Ni that is really a metal, or make a real gap far too wide: in one of our tests three times the measured one.", "Coordinates of k are in the reciprocal axes of the conventional cell.", "The remaining notes are on the crystal's structure and ground state.", "r²SCAN can choose the wrong magnetic order, or give one to a crystal that really has none."], "caution": "Some of these results are doubtful; see the notes after them.", "values": {"band_gap_eV": 0.86, "gap_type": "indirect", "valence_top_at": "zone-boundary point k = (0, 0, 0.5)", "conduction_bottom_at": "zone-boundary point k = (1, 0, 0)", "least_direct_gap_eV": 0.92, "least_direct_gap_at": "near k = (1.01, 0.04, −0.04)"}, "structure": {"cell": {"a": 18.821, "b": 3.675, "c": 8.963, "beta": 105.25}, "sites": [["K", "2a", 0, 0, 0], ["V", "2a", 0.1523, 0, 0.4875], ["V", "2a", 0.2192, 0, 0.8636], ["V", "2a", 0.5132, 0, 0.5004], ["V", "2a", 0.7951, 0, 0.1615], ["V", "2a", 0.8468, 0, 0.5268], ["Se", "2a", 0.0799, 0, 0.6773], ["Se", "2a", 0.2631, 0, 0.3493], ["Se", "2a", 0.3443, 0, 0.0199], ["Se", "2a", 0.4224, 0, 0.6832], ["Se", "2a", 0.5884, 0, 0.3127], ["Se", "2a", 0.6689, 0, 0.999], ["Se", "2a", 0.7409, 0, 0.6658], ["Se", "2a", 0.9305, 0, 0.3495]], "relaxed_in": "r²SCAN", "starting_structure": "a calculated one from the Materials Project"}, "ground_state": {"method": "r²SCAN", "program": "dft", "energy_above_hull_meV_per_atom": 0, "band_gap_eV": 0.22, "magnetic_order": "ferromagnetic", "kind_of_order_is_decided_in_this_method": false}, "notes_on_the_results": {"notes": ["Both edges belong to the majority spin.", "HSE06's state is the lower of two that were found with the d or f orbitals filled differently, by 7 meV per atom.", "The remaining notes are on the crystal's structure and ground state.", "The crystal's relaxation began in space group C2/m with 14 atoms in the primitive cell, and didn't keep that symmetry.", "The magnetic order is undecided, since an order that lay near or below parallel spins in rougher runs has no final run on this structure.", "Calculated moments can open a gap as narrow as this crystal's in one that is really a metal, as r²SCAN's do in TaSe₂, though a real gap may also be wider."]}, "run_times": {"this_property": ["HSE06 single point with band energies (14 atoms, 36 k-points, bands at 6 k-points, spin-polarised): 3.0 min on 16 vCPUs (AMD EPYC).", "PBEsol+U single point, 6 runs (14 atoms, 10 k-points, spin-polarised): 15 to 24 s each on 4 vCPUs (AMD EPYC), summing to 2.0 min.", "PBEsol+U search for the lowest filling of the orbitals (14 atoms, 10 k-points, spin-polarised, light settings): 3.3 min on 4 vCPUs (AMD EPYC).", "HSE06 single point with band energies, 5 runs (14 atoms, 36 k-points, spin-polarised): from 23 min (bands at 7 k-points) to 31 min (bands at 15 k-points) on 16 vCPUs (AMD EPYC), summing to 2.3 h.", "Together these used 38 vCPU-hours."]}}